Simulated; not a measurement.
{"formula": "HfPd2Au4", "space_group": "C2/m", "property": "electric field gradients and quadrupole couplings", "method": {"name": "r²SCAN", "program": "our DFT code", "known_error": "These runs use's own PAW data, which differ from the ground state's."}, "notes": ["The gradients are for atoms at rest. Vzz is the tensor's principal value of largest size. A coupling is the size of eQVzz/h, for the isotope's tabulated quadrupole moment Q (Stone, IAEA, INDC(NDS)-0833, 2021). A site's number counts its element's sites in the structure's order.", "Spin–orbit coupling is left out, which can move the gradients at and beside Hf and Au. In our tests it moved some heavy elements' by next to nothing, and Bi's in Bi₂Se₃ by over half."], "caution": "Some of these results are doubtful; see the notes after them.", "values": {"sites": {"Hf": {"Vzz_1e21_V_per_m2": -5.08, "asymmetry": 0.84, "isotope": "177Hf", "quadrupole_coupling_size_MHz": 414, "highest_NQR_line_MHz": 82.0}, "Pd": {"Vzz_1e21_V_per_m2": -5.6, "asymmetry": 0.14, "isotope": "105Pd", "quadrupole_coupling_size_MHz": 89.4, "highest_NQR_line_MHz": 26.7}, "Au1": {"Vzz_1e21_V_per_m2": 6.96, "asymmetry": 0.07, "Vzz_axis": "along its bonds to Au and Hf", "isotope": "197Au", "quadrupole_coupling_size_MHz": 92.1, "highest_NQR_line_MHz": 46.1}, "Au2": {"Vzz_1e21_V_per_m2": -6.74, "asymmetry": 0.34, "Vzz_axis": "along c", "isotope": "197Au", "quadrupole_coupling_size_MHz": 89.1, "highest_NQR_line_MHz": 45.4}}}, "structure": {"cell": {"a": 9.341, "b": 3.962, "c": 6.48, "beta": 97.59}, "sites": [["Hf", "2a", 0, 0, 0], ["Pd", "4i", 0.4351, 0, 0.2823], ["Au", "4i", 0.1433, 0, 0.4249], ["Au", "4i", 0.285, 0, 0.8605]], "relaxed_in": "r²SCAN", "starting_structure": "a guess, made by putting other elements into another crystal's structure, and relaxing or resizing it with learned potentials"}, "ground_state": {"method": "r²SCAN", "program": "our DFT code", "energy_above_hull_meV_per_atom": 7, "magnetic_order": "none"}, "notes_on_the_results": {"notes": ["By Löwdin's projections in our DFT code, Au1's d orbitals hold 9.71 electrons, and dxy + dx²−y² − (dxz + dyz)/2 − dz² is +0.05, with z along the axis of Vzz; Au2's d orbitals hold 9.63 electrons, and dxy + dx²−y² − (dxz + dyz)/2 − dz² is −0.04, with z along the axis of Vzz. These counts move charge from anions to cations, so they compare only between sites with like neighbours, and to about 0.03 electron. A positive imbalance makes Vzz more positive, but uneven p orbitals, which aren't counted, often outweigh it.", "The gradient at Pd is what is left of large parts that cancel. In our repeats of gradients over 0.3 × 10²¹ V/m² that passed our other checks, our DFT code's and VASP's sizes differed by over a quarter at 3 of 36 sites of Pd.", "The gradient at Au1 and Au2 is less sure than the known error says. Those of linear gold(I) were 11 to 38% too small, and those of square-planar gold(III) up to 1.9 mm/s off, most of all where the measured one is near zero.", "At Hf and Pd, a coarser mesh of k-points may change the gradient by up to a quarter, or by 0.04 × 10²¹ V/m² where it is small.", "Where the asymmetry is near 1, Vzz's sign and axis say little."]}, "run_times": {"this_property": ["Our DFT code, r²SCAN single point with electric field gradients (7 atoms, 3,750 k-points): 71 s on 16 vCPUs (Intel Xeon).", "Our DFT code, r²SCAN single point with electric field gradients on a coarser k-mesh as a check (7 atoms, 1,600 k-points): 2.1 min on 4 vCPUs (Intel Xeon).", "Our DFT code, r²SCAN single point (7 atoms, 784 k-points): 22 s on 16 vCPUs (AMD EPYC).", "Together these used 33 vCPU-minutes."]}}